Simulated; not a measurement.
{"material": "VSb₂ on GaN(10-10)", "family": "contacts to nitride semiconductors", "design": {"semiconductor": "GaN", "face": "(10-10)", "contact": "VSb2"}, "name": "VSb₂ on GaN(10-10)", "semiconductor": "GaN", "semiconductor_face": "(10-10)", "contact": "VSb2", "contact_structure": "relaxed from COD 8100157", "contact_space_group": "I4/mcm", "spin": "none, so any magnetic order is left out", "terminating_element": null, "segregated_element": null, "method": "Periodic cells of alternating semiconductor and contact, each with two interfaces and its own orientation of the contact, which takes the strain. The learned potential PET-MAD chose each cell's endings and arrangement. Our DFT code then relaxed all but the semiconductor's middle in r²SCAN (PAW, 480 eV). A barrier joins r²SCAN's Fermi level to the bulk's HSE06 band edges through the electrostatic potential in that middle, with spin–orbit coupling in the valence edge. It and the interface energy are means of the cell's two interfaces. The interface energy is against the bulk semiconductor and the strained contact, whose strain energy is the learned potential's, at the chemical potentials given, which are in the middle of any range that is left free, and against the pure element for any added atoms. That with no reservoir has each cell at the potentials that favour it least, of those that the two crystals allow. A relaxation has settled once its forces are under 0.12 eV/Å and the next step promises under 0.03 eV, or once they are under 0.35 eV/Å and two steps have gained under 0.03 eV.", "check_against_measurements": {"summary": "This method failed its comparison with measurements on such contacts. Against published electron barriers of 13 contacts on GaN and AlN, it was 1.16 eV off (root mean square), though studies of n-type and p-type layers differ by more than that among themselves. Within one study, the difference between two contacts was 1.00 eV off, which is worse than the 0.42 eV of predicting none. AlGaN₂, BN, most compounds and interface energies are unchecked. That comparison came before the search was made to favour stoichiometric faces, and a rerun of most of its cases was still worse than predicting none. The calculated gaps of GaN and AlN are 3.15 and 5.61 eV, against a measured 3.43 (Liu et al., MRS Proceedings) and 6.02 (Physical Review B 82, 075208, 2010). So these values are this method's, and aren't known to be a real contact's.", "properties": {}}, "notes": ["every interface is clean and at 0 K; the search lets the outer 3 to 4 Å of each crystal mix, which for a reactive metal can take up most or all of the contact, as that may be only 11 Å thick", "the search is short and can miss the lowest arrangement, and the barriers have no image lowering or band bending", "the k-mesh is shifted to leave out the zone's centre, so states at a band's very edge aren't sampled; a negative barrier means that the Fermi level lies in the band, and its size is rough", "VASP supplied the band edges' small steps from the k-mesh to the true extrema, and the spin–orbit shift", "in choosing the cells, any more or less N than a stoichiometric face has was priced at whichever end of the semiconductor's range of chemical potentials favours it least"], "electron_barrier_eV": 0.74, "hole_barrier_eV": 2.41, "hse06_band_gap_eV": 3.15, "interface_energy_J_per_m2": 1.18, "interface_energy_with_no_reservoir_J_per_m2": 1.24, "values_are": "means over the cells", "cells_without_a_result": 0, "barrier_standard_error_eV": 0.14, "barrier_standard_error_is": "from the 0.27 eV by which such a contact's cells usually scatter", "chemical_potentials_against_the_elements_eV": {"Ga": -0.65, "N": -0.65, "V": -0.09, "Sb": -0.04}, "cells": [{"contact_face": "(110)", "contact_strains_percent": [0.6, -4.7], "area_angstrom2": 49.7, "formula": "Ga48N49Sb24V17", "electron_barrier_eV": 0.82, "hole_barrier_eV": 2.33, "interface_energy_J_per_m2": 1.37, "rough_electron_barriers_at_the_semiconductors_upper_and_lower_faces_from_the_field_in_its_middle_eV": [0.76, 0.89], "k_mesh": [6, 4, 1], "largest_force_eV_per_angstrom": 0.146, "relaxation_settled": true, "thickest_mixed_layer_angstrom": 0.0, "contact_atoms": 41, "contact_atoms_over_3.6_angstrom_from_the_semiconductors": 27, "structure_from_the_learned_potential": {"lattice_angstrom": [[0.0, 5.194, 0.0], [-9.565, 0.0, 0.0], [-1.484, 0.043, 38.528]], "species": ["Sb", "Sb", "Sb", "Sb", "Sb", "V", "V", "Sb", "V", "V", "V", "N", "Ga", "N", "N", "Ga", "N", "Ga", "Ga", "Ga", "N", "N", "N", "Ga", "N", "N", "Ga", "Ga", "N", "Ga", "N", "N", "N", "Ga", "Ga", "Ga", "Ga", "N", "Ga", "N", "Ga", "N", "Ga", "N", "Ga", "N", "Ga", "N", "Ga", "N", "Ga", "N", "Ga", "N", "Ga", "N", "Ga", "N", "Ga", "N", "Ga", "N", "Ga", "N", "Ga", "N", "Ga", "N", "Ga", "N", "Ga", "N", "Ga", "N", "Ga", "N", "Ga", "N", "Ga", "N", "Ga", "N", "Ga", "N", "Ga", "Ga", "Ga", "N", "N", "N", "N", "N", "Ga", "Ga", "Ga", "N", "Ga", "Ga", "N", "N", "N", "Ga", "Ga", "N", "N", "N", "Ga", "Ga", "V", "V", "V", "V", "Sb", "Sb", "Sb", "Sb", "Sb", "Sb", "Sb", "Sb", "V", "V", "V", "V", "Sb", "Sb", "Sb", "Sb", "Sb", "Sb", "Sb", "Sb", "V", "V", "V", "V", "Sb", "Sb"], "cartesian_positions_angstrom": [[-8.005, 0.966, -14.983], [-0.16, 3.471, -14.871], [-4.706, 0.952, -14.826], [-3.256, 3.486, -14.648], [-6.427, 3.643, -13.219], [-8.9, 4.862, -12.792], [-6.362, 1.08, -12.678], [-1.868, 0.884, -12.597], [-1.324, 3.483, -12.072], [-4.429, 2.312, -12.013], [-8.514, 2.702, -11.766], [-7.985, 0.863, -11.659], [-4.807, 0.081, -10.37], [-4.74, 3.186, -10.311], [-1.555, 3.267, -10.144], [-1.591, 5.226, -10.039], [-8.006, 3.264, -10.043], [-7.981, 5.217, -9.946], [-6.324, 2.574, -9.266], [-3.182, 2.59, -9.253], [-3.229, 0.628, -9.226], [-6.333, 0.617, -9.175], [-0.03, 0.657, -9.101], [-0.037, 2.598, -9.103], [-3.19, 3.225, -7.416], [-6.359, 3.218, -7.416], [-3.211, 5.185, -7.369], [-6.349, 5.177, -7.341], [-0.009, 3.24, -7.312], [-0.013, 5.192, -7.268], [-7.953, 0.631, -6.432], [-1.628, 0.636, -6.428], [-4.776, 0.635, -6.431], [-4.778, 2.588, -6.453], [-7.945, 2.588, -6.438], [-1.62, 2.59, -6.421], [-4.78, -0.001, -4.586], [-4.782, 3.235, -4.621], [-1.602, 0.001, -4.579], [-1.6, 3.241, -4.602], [-7.966, -0.001, -4.582], [-7.966, 3.238, -4.611], [-6.377, 2.599, -3.682], [-6.377, 0.642, -3.682], [-3.188, 2.599, -3.682], [-3.188, 0.642, -3.682], [0.0, 2.599, -3.682], [0.0, 0.642, -3.682], [-3.188, 0.002, -1.841], [-3.188, 3.239, -1.841], [0.0, 0.002, -1.841], [0.0, 3.239, -1.841], [-6.377, 0.002, -1.841], [-6.377, 3.239, -1.841], [-4.783, 2.599, -0.92], [-4.783, 0.642, -0.92], [-1.594, 2.599, -0.92], [-1.594, 0.642, -0.92], [-7.971, 2.599, -0.92], [-7.971, 0.642, -0.92], [-1.594, 0.002, 0.92], [-1.594, 3.239, 0.92], [-7.971, 0.002, 0.92], [-7.971, 3.239, 0.92], [-4.783, 0.002, 0.92], [-4.783, 3.239, 0.92], [-3.188, 2.599, 1.841], [-3.188, 0.642, 1.841], [0.0, 2.599, 1.841], [0.0, 0.642, 1.841], [-6.377, 2.599, 1.841], [-6.377, 0.642, 1.841], [0.0, 0.002, 3.682], [0.0, 3.239, 3.682], [-6.377, 0.002, 3.682], [-6.377, 3.239, 3.682], [-3.188, 0.002, 3.682], [-3.188, 3.239, 3.682], [-1.599, 2.6, 4.589], [-1.599, 0.642, 4.614], [-7.971, 2.6, 4.582], [-7.972, 0.646, 4.597], [-4.776, 2.6, 4.587], [-4.778, 0.643, 4.612], [-7.972, 5.192, 6.414], [-4.758, 5.193, 6.44], [-1.617, 5.193, 6.444], [-4.761, 3.241, 6.434], [-7.971, 3.238, 6.435], [-1.615, 3.24, 6.438], [-6.372, 0.647, 7.334], [-0.005, 0.644, 7.344], [-6.353, 2.601, 7.31], [-0.021, 2.598, 7.312], [-3.19, 2.596, 7.39], [-3.189, 0.634, 7.437], [-6.374, 5.196, 9.131], [0.002, 5.192, 9.145], [-6.347, 3.25, 9.153], [-0.027, 3.243, 9.16], [-3.194, 3.231, 9.232], [-3.191, 5.19, 9.288], [-7.965, 2.639, 9.952], [-7.966, 0.683, 10.036], [-4.85, 0.64, 10.197], [-1.53, 0.624, 10.201], [-1.579, 2.693, 10.281], [-4.797, 2.726, 10.308], [-5.38, 5.08, 11.846], [-1.105, 4.99, 11.849], [-7.857, 0.822, 11.932], [-3.102, 3.677, 12.301], [-7.953, 3.473, 12.493], [-3.194, 1.112, 12.837], [-9.551, 0.933, 14.265], [-6.282, 1.073, 14.279], [-4.865, 3.563, 14.358], [-1.48, 3.599, 14.4], [-7.914, 3.571, 15.735], [-3.166, 0.987, 15.769], [-7.932, 0.959, 16.648], [-3.152, 3.591, 16.689], [-0.742, 2.257, 16.659], [-5.547, 4.89, 16.694], [-0.743, 4.86, 17.544], [-5.556, 2.29, 17.549], [-7.181, 4.797, 19.012], [-2.404, 2.21, 19.002], [-8.675, 2.346, 19.0], [-3.899, 4.949, 19.017], [-5.515, 2.258, 20.513], [-0.787, 4.89, 20.491], [-5.528, 4.848, 21.375], [-0.755, 2.305, 21.329], [-7.906, 0.984, 21.319], [-3.173, 3.559, 21.345], [-7.892, 3.593, 22.274], [-3.175, 0.956, 22.306]]}, "structure_relaxed_in_r2scan": {"lattice_angstrom": [[0.0, 5.194, 0.0], [-9.565, 0.0, 0.0], [-1.55, -0.035, 38.46]], "species": ["Sb", "Sb", "Sb", "Sb", "Sb", "V", "V", "Sb", "V", "V", "V", "N", "Ga", "N", "N", "Ga", "N", "Ga", "Ga", "Ga", "N", "N", "N", "Ga", "N", "N", "Ga", "Ga", "N", "Ga", "N", "N", "N", "Ga", "Ga", "Ga", "Ga", "N", "Ga", "N", "Ga", "N", "Ga", "N", "Ga", "N", "Ga", "N", "Ga", "N", "Ga", "N", "Ga", "N", "Ga", "N", "Ga", "N", "Ga", "N", "Ga", "N", "Ga", "N", "Ga", "N", "Ga", "N", "Ga", "N", "Ga", "N", "Ga", "N", "Ga", "N", "Ga", "N", "Ga", "N", "Ga", "N", "Ga", "N", "Ga", "Ga", "Ga", "N", "N", "N", "N", "N", "Ga", "Ga", "Ga", "N", "Ga", "Ga", "N", "N", "N", "Ga", "Ga", "N", "N", "N", "Ga", "Ga", "V", "V", "V", "V", "Sb", "Sb", "Sb", "Sb", "Sb", "Sb", "Sb", "Sb", "V", "V", "V", "V", "Sb", "Sb", "Sb", "Sb", "Sb", "Sb", "Sb", "Sb", "V", "V", "V", "V", "Sb", "Sb"], "cartesian_positions_angstrom": [[-8.006, 1.013, -14.959], [-0.115, 3.561, -14.791], [-4.755, 1.027, -14.85], [-3.212, 3.52, -14.641], [-6.392, 3.714, -13.316], [-8.838, 5.049, -12.757], [-6.292, 1.135, -12.684], [-1.917, 0.87, -12.58], [-1.201, 3.451, -12.108], [-4.407, 2.356, -12.061], [-8.409, 2.81, -11.786], [-7.898, 0.961, -11.621], [-4.815, 0.106, -10.396], [-4.735, 3.217, -10.306], [-1.564, 3.265, -10.125], [-1.597, 5.212, -10.05], [-7.989, 3.302, -10.011], [-7.983, 5.243, -9.935], [-6.306, 2.6, -9.269], [-3.18, 2.604, -9.263], [-3.233, 0.644, -9.227], [-6.329, 0.647, -9.163], [-0.035, 0.672, -9.096], [-0.042, 2.612, -9.13], [-3.194, 3.237, -7.401], [-6.354, 3.238, -7.393], [-3.214, 5.196, -7.388], [-6.346, 5.194, -7.35], [-0.006, 3.249, -7.308], [-0.015, 5.2, -7.283], [-7.956, 0.642, -6.428], [-1.628, 0.645, -6.427], [-4.772, 0.644, -6.422], [-4.778, 2.596, -6.453], [-7.945, 2.598, -6.448], [-1.618, 2.598, -6.433], [-4.78, 0.0, -4.595], [-4.781, 3.238, -4.606], [-1.603, 0.004, -4.593], [-1.599, 3.243, -4.596], [-7.966, 0.002, -4.594], [-7.967, 3.24, -4.603], [-6.377, 2.599, -3.682], [-6.377, 0.642, -3.682], [-3.188, 2.599, -3.682], [-3.188, 0.642, -3.682], [0.0, 2.599, -3.682], [0.0, 0.642, -3.682], [-3.188, 0.002, -1.841], [-3.188, 3.239, -1.841], [0.0, 0.002, -1.841], [0.0, 3.239, -1.841], [-6.377, 0.002, -1.841], [-6.377, 3.239, -1.841], [-4.783, 2.599, -0.92], [-4.783, 0.642, -0.92], [-1.594, 2.599, -0.92], [-1.594, 0.642, -0.92], [-7.971, 2.599, -0.92], [-7.971, 0.642, -0.92], [-1.594, 0.002, 0.92], [-1.594, 3.239, 0.92], [-7.971, 0.002, 0.92], [-7.971, 3.239, 0.92], [-4.783, 0.002, 0.92], [-4.783, 3.239, 0.92], [-3.188, 2.599, 1.841], [-3.188, 0.642, 1.841], [0.0, 2.599, 1.841], [0.0, 0.642, 1.841], [-6.377, 2.599, 1.841], [-6.377, 0.642, 1.841], [0.0, 0.002, 3.682], [0.0, 3.239, 3.682], [-6.377, 0.002, 3.682], [-6.377, 3.239, 3.682], [-3.188, 0.002, 3.682], [-3.188, 3.239, 3.682], [-1.599, 2.6, 4.597], [-1.597, 0.644, 4.602], [-7.971, 2.601, 4.595], [-7.972, 0.647, 4.592], [-4.778, 2.599, 4.598], [-4.778, 0.643, 4.603], [-7.973, 5.193, 6.423], [-4.76, 5.194, 6.445], [-1.616, 5.194, 6.444], [-4.766, 3.241, 6.43], [-7.973, 3.239, 6.434], [-1.612, 3.242, 6.427], [-6.37, 0.646, 7.33], [-0.009, 0.648, 7.332], [-6.357, 2.599, 7.328], [-0.024, 2.601, 7.331], [-3.188, 2.602, 7.395], [-3.187, 0.644, 7.411], [-6.378, 5.194, 9.147], [0.004, 5.194, 9.154], [-6.352, 3.247, 9.155], [-0.034, 3.251, 9.155], [-3.188, 3.244, 9.214], [-3.188, 5.202, 9.281], [-7.977, 2.631, 9.96], [-7.968, 0.689, 10.022], [-4.845, 0.631, 10.197], [-1.528, 0.625, 10.213], [-1.597, 2.706, 10.322], [-4.785, 2.697, 10.309], [-5.361, 4.97, 11.852], [-1.047, 4.972, 11.871], [-7.975, 0.859, 11.961], [-3.215, 3.685, 12.28], [-8.014, 3.459, 12.527], [-3.207, 1.122, 12.797], [-9.592, 0.945, 14.209], [-6.323, 1.039, 14.199], [-4.904, 3.529, 14.334], [-1.569, 3.615, 14.335], [-7.99, 3.586, 15.688], [-3.222, 0.989, 15.738], [-7.997, 0.975, 16.607], [-3.213, 3.596, 16.646], [-0.83, 2.272, 16.599], [-5.609, 4.884, 16.653], [-0.808, 4.872, 17.498], [-5.621, 2.292, 17.505], [-7.262, 4.804, 18.946], [-2.487, 2.212, 18.966], [-8.741, 2.363, 18.928], [-3.957, 4.956, 18.991], [-5.58, 2.261, 20.443], [-0.858, 4.901, 20.441], [-5.603, 4.866, 21.306], [-0.824, 2.312, 21.288], [-7.978, 0.984, 21.263], [-3.236, 3.574, 21.292], [-7.929, 3.587, 22.19], [-3.22, 0.959, 22.322]]}}, {"contact_face": "(112)", "contact_strains_percent": [3.0, -4.1], "area_angstrom2": 49.7, "formula": "Ga54N54Sb18V10", "electron_barrier_eV": 0.73, "hole_barrier_eV": 2.42, "interface_energy_J_per_m2": 1.29, "k_mesh": [6, 4, 1], "largest_force_eV_per_angstrom": 0.079, "relaxation_settled": true, "thickest_mixed_layer_angstrom": 0.0, "contact_atoms": 28, "contact_atoms_over_3.6_angstrom_from_the_semiconductors": 17, "structure_from_the_learned_potential": {"lattice_angstrom": [[0.0, 5.194, 0.0], [-9.565, 0.0, 0.0], [0.018, -2.642, 37.695]], "species": ["Sb", "Sb", "V", "V", "Sb", "Sb", "Sb", "Sb", "V", "V", "Ga", "N", "Ga", "Ga", "N", "N", "N", "N", "N", "Ga", "Ga", "Ga", "N", "Ga", "Ga", "N", "N", "Ga", "N", "N", "Ga", "Ga", "Ga", "N", "N", "N", "N", "Ga", "Ga", "Ga", "Ga", "N", "Ga", "N", "Ga", "N", "Ga", "N", "Ga", "N", "Ga", "N", "Ga", "N", "Ga", "N", "Ga", "N", "Ga", "N", "Ga", "N", "Ga", "N", "Ga", "N", "Ga", "N", "Ga", "N", "Ga", "N", "Ga", "N", "Ga", "N", "Ga", "N", "Ga", "N", "Ga", "N", "Ga", "N", "Ga", "N", "Ga", "N", "Ga", "Ga", "Ga", "N", "N", "N", "N", "Ga", "Ga", "Ga", "N", "N", "Ga", "N", "N", "Ga", "Ga", "N", "Ga", "Ga", "Ga", "N", "N", "N", "N", "N", "Ga", "Ga", "N", "Ga", "V", "V", "Sb", "Sb", "Sb", "Sb", "V", "V", "Sb", "Sb", "Sb", "Sb", "Sb", "Sb", "V", "V", "Sb", "Sb"], "cartesian_positions_angstrom": [[-7.887, 4.582, -16.546], [-4.892, 4.584, -16.533], [-8.774, 2.006, -16.31], [-3.994, 2.011, -16.315], [-1.598, 0.716, -15.53], [-6.38, 1.654, -14.898], [-9.248, 3.369, -13.862], [-3.508, 3.367, -13.861], [-3.215, 0.781, -12.971], [-9.541, 0.784, -12.971], [-1.596, 2.688, -12.001], [-1.596, 0.648, -11.963], [-7.6, 2.549, -11.945], [-5.152, 2.546, -11.945], [-8.282, 0.678, -11.826], [-4.476, 0.671, -11.829], [-1.595, 3.244, -10.171], [-7.966, 3.22, -10.125], [-4.79, 3.218, -10.124], [-1.595, 5.2, -10.106], [-7.983, 5.152, -10.057], [-4.771, 5.151, -10.058], [-6.377, 0.626, -9.205], [-9.56, 2.577, -9.216], [-3.194, 2.577, -9.215], [-3.173, 0.626, -9.178], [-0.016, 0.626, -9.178], [-6.377, 2.586, -9.159], [-0.006, 3.227, -7.382], [-3.184, 3.227, -7.381], [-6.377, 5.187, -7.334], [-0.009, 5.184, -7.331], [-3.18, 5.184, -7.331], [-6.377, 3.232, -7.347], [-4.781, 0.636, -6.441], [-7.974, 0.636, -6.441], [-1.595, 0.634, -6.427], [-1.594, 2.589, -6.438], [-7.979, 2.592, -6.432], [-4.775, 2.592, -6.432], [-4.782, 0.0, -4.589], [-4.781, 3.238, -4.606], [-1.594, -0.002, -4.584], [-1.595, 3.237, -4.609], [-7.971, 0.0, -4.59], [-7.973, 3.238, -4.606], [-6.377, 2.599, -3.682], [-6.377, 0.642, -3.682], [-3.188, 2.599, -3.682], [-3.188, 0.642, -3.682], [0.0, 2.599, -3.682], [0.0, 0.642, -3.682], [-3.188, 0.002, -1.841], [-3.188, 3.239, -1.841], [0.0, 0.002, -1.841], [0.0, 3.239, -1.841], [-6.377, 0.002, -1.841], [-6.377, 3.239, -1.841], [-4.783, 2.599, -0.92], [-4.783, 0.642, -0.92], [-1.594, 2.599, -0.92], [-1.594, 0.642, -0.92], [-7.971, 2.599, -0.92], [-7.971, 0.642, -0.92], [-1.594, 0.002, 0.92], [-1.594, 3.239, 0.92], [-7.971, 0.002, 0.92], [-7.971, 3.239, 0.92], [-4.783, 0.002, 0.92], [-4.783, 3.239, 0.92], [-3.188, 2.599, 1.841], [-3.188, 0.642, 1.841], [0.0, 2.599, 1.841], [0.0, 0.642, 1.841], [-6.377, 2.599, 1.841], [-6.377, 0.642, 1.841], [0.0, 0.002, 3.682], [0.0, 3.239, 3.682], [-6.377, 0.002, 3.682], [-6.377, 3.239, 3.682], [-3.188, 0.002, 3.682], [-3.188, 3.239, 3.682], [-1.594, 2.597, 4.584], [-1.595, 0.642, 4.608], [-7.97, 2.6, 4.59], [-7.973, 0.643, 4.606], [-4.782, 2.6, 4.59], [-4.781, 0.643, 4.606], [-4.774, 5.196, 6.432], [-7.979, 5.196, 6.432], [-1.594, 5.193, 6.437], [-1.594, 3.239, 6.426], [-4.781, 3.24, 6.441], [-7.972, 3.24, 6.441], [-6.377, 0.643, 7.348], [-3.179, 2.596, 7.329], [-0.008, 2.596, 7.33], [-6.376, 2.599, 7.336], [-3.183, 0.639, 7.381], [-0.005, 0.639, 7.381], [-6.375, 5.194, 9.159], [-3.173, 3.236, 9.175], [-0.015, 3.237, 9.176], [-3.191, 5.187, 9.214], [-9.559, 5.188, 9.215], [-6.376, 3.232, 9.21], [-4.767, 2.565, 10.061], [-7.985, 2.567, 10.062], [-1.593, 2.623, 10.098], [-4.784, 0.633, 10.126], [-7.967, 0.635, 10.125], [-1.594, 0.665, 10.172], [-8.3, 3.295, 11.825], [-4.453, 3.284, 11.827], [-5.179, 5.142, 11.932], [-7.571, 5.146, 11.932], [-1.595, 3.279, 11.953], [-1.594, 0.145, 12.017], [-9.561, 3.328, 12.976], [-3.194, 3.319, 12.977], [-3.546, 0.729, 13.85], [-9.205, 0.738, 13.849], [-6.369, 2.321, 14.823], [-1.59, 3.332, 15.566], [-3.987, 2.025, 16.416], [-8.766, 2.02, 16.422], [-4.888, 4.632, 16.502], [-7.85, 4.631, 16.49], [-1.59, 0.633, 17.044], [-6.368, 2.094, 18.041], [-3.057, 3.342, 18.881], [-0.119, 3.351, 18.876], [-8.794, 0.755, 18.772], [-3.953, 0.745, 18.794], [-6.374, 4.557, 19.616], [-1.579, 0.796, 20.658]]}, "structure_relaxed_in_r2scan": {"lattice_angstrom": [[0.0, 5.194, 0.0], [-9.565, 0.0, 0.0], [0.008, -2.751, 37.683]], "species": ["Sb", "Sb", "V", "V", "Sb", "Sb", "Sb", "Sb", "V", "V", "Ga", "N", "Ga", "Ga", "N", "N", "N", "N", "N", "Ga", "Ga", "Ga", "N", "Ga", "Ga", "N", "N", "Ga", "N", "N", "Ga", "Ga", "Ga", "N", "N", "N", "N", "Ga", "Ga", "Ga", "Ga", "N", "Ga", "N", "Ga", "N", "Ga", "N", "Ga", "N", "Ga", "N", "Ga", "N", "Ga", "N", "Ga", "N", "Ga", "N", "Ga", "N", "Ga", "N", "Ga", "N", "Ga", "N", "Ga", "N", "Ga", "N", "Ga", "N", "Ga", "N", "Ga", "N", "Ga", "N", "Ga", "N", "Ga", "N", "Ga", "N", "Ga", "N", "Ga", "Ga", "Ga", "N", "N", "N", "N", "Ga", "Ga", "Ga", "N", "N", "Ga", "N", "N", "Ga", "Ga", "N", "Ga", "Ga", "Ga", "N", "N", "N", "N", "N", "Ga", "Ga", "N", "Ga", "V", "V", "Sb", "Sb", "Sb", "Sb", "V", "V", "Sb", "Sb", "Sb", "Sb", "Sb", "Sb", "V", "V", "Sb", "Sb"], "cartesian_positions_angstrom": [[-7.873, 4.676, -16.534], [-4.892, 4.676, -16.529], [-8.787, 2.072, -16.422], [-3.976, 2.073, -16.426], [-1.599, 0.774, -15.524], [-6.382, 2.033, -15.015], [-9.198, 3.404, -13.807], [-3.556, 3.403, -13.806], [-3.224, 0.851, -12.97], [-9.53, 0.853, -12.971], [-1.594, 2.702, -12.011], [-1.594, 0.657, -11.995], [-7.574, 2.547, -11.909], [-5.179, 2.547, -11.908], [-8.262, 0.673, -11.83], [-4.493, 0.672, -11.83], [-1.594, 3.258, -10.163], [-7.969, 3.237, -10.081], [-4.784, 3.237, -10.08], [-1.594, 5.21, -10.129], [-7.99, 5.164, -10.073], [-4.764, 5.164, -10.073], [-6.377, 0.638, -9.198], [-9.565, 2.589, -9.22], [-3.189, 2.589, -9.219], [-3.166, 0.64, -9.176], [-0.022, 0.64, -9.177], [-6.377, 2.596, -9.157], [-0.009, 3.234, -7.368], [-3.179, 3.234, -7.368], [-6.377, 5.193, -7.349], [-0.012, 5.189, -7.346], [-3.176, 5.189, -7.346], [-6.377, 3.239, -7.329], [-4.778, 0.64, -6.44], [-7.975, 0.64, -6.44], [-1.594, 0.64, -6.422], [-1.594, 2.594, -6.438], [-7.982, 2.596, -6.436], [-4.772, 2.596, -6.436], [-4.782, 0.001, -4.598], [-4.78, 3.24, -4.598], [-1.594, -0.001, -4.591], [-1.594, 3.238, -4.598], [-7.972, 0.001, -4.598], [-7.974, 3.24, -4.598], [-6.377, 2.599, -3.682], [-6.377, 0.642, -3.682], [-3.188, 2.599, -3.682], [-3.188, 0.642, -3.682], [0.0, 2.599, -3.682], [0.0, 0.642, -3.682], [-3.188, 0.002, -1.841], [-3.188, 3.239, -1.841], [0.0, 0.002, -1.841], [0.0, 3.239, -1.841], [-6.377, 0.002, -1.841], [-6.377, 3.239, -1.841], [-4.783, 2.599, -0.92], [-4.783, 0.642, -0.92], [-1.594, 2.599, -0.92], [-1.594, 0.642, -0.92], [-7.971, 2.599, -0.92], [-7.971, 0.642, -0.92], [-1.594, 0.002, 0.92], [-1.594, 3.239, 0.92], [-7.971, 0.002, 0.92], [-7.971, 3.239, 0.92], [-4.783, 0.002, 0.92], [-4.783, 3.239, 0.92], [-3.188, 2.599, 1.841], [-3.188, 0.642, 1.841], [0.0, 2.599, 1.841], [0.0, 0.642, 1.841], [-6.377, 2.599, 1.841], [-6.377, 0.642, 1.841], [0.0, 0.002, 3.682], [0.0, 3.239, 3.682], [-6.377, 0.002, 3.682], [-6.377, 3.239, 3.682], [-3.188, 0.002, 3.682], [-3.188, 3.239, 3.682], [-1.594, 2.598, 4.59], [-1.594, 0.643, 4.6], [-7.971, 2.6, 4.598], [-7.973, 0.644, 4.599], [-4.783, 2.6, 4.598], [-4.781, 0.644, 4.599], [-4.776, 5.199, 6.438], [-7.978, 5.199, 6.438], [-1.594, 5.198, 6.442], [-1.594, 3.244, 6.419], [-4.783, 3.243, 6.437], [-7.97, 3.243, 6.437], [-6.377, 0.649, 7.341], [-3.181, 2.6, 7.337], [-0.008, 2.6, 7.337], [-6.377, 2.604, 7.354], [-3.184, 0.646, 7.369], [-0.005, 0.646, 7.368], [-6.377, 5.203, 9.173], [-3.177, 3.25, 9.162], [-0.012, 3.25, 9.162], [-3.197, 5.199, 9.223], [-9.557, 5.199, 9.222], [-6.377, 3.244, 9.205], [-4.763, 2.576, 10.079], [-7.991, 2.575, 10.079], [-1.594, 2.631, 10.084], [-4.787, 0.647, 10.11], [-7.967, 0.646, 10.109], [-1.594, 0.681, 10.145], [-8.272, 3.29, 11.829], [-4.481, 3.291, 11.829], [-5.185, 5.143, 11.944], [-7.569, 5.143, 11.944], [-1.594, 3.301, 11.928], [-1.594, 0.175, 12.007], [-9.576, 3.411, 12.942], [-3.178, 3.408, 12.944], [-3.548, 0.797, 13.818], [-9.204, 0.799, 13.816], [-6.372, 2.074, 14.928], [-1.591, 3.291, 15.52], [-3.99, 1.954, 16.481], [-8.754, 1.954, 16.483], [-4.887, 4.551, 16.518], [-7.856, 4.553, 16.511], [-1.589, 0.574, 17.039], [-6.372, 2.016, 18.071], [-3.045, 3.262, 18.854], [-0.134, 3.264, 18.852], [-8.778, 0.661, 18.83], [-3.966, 0.659, 18.836], [-6.373, 4.493, 19.572], [-1.59, 0.726, 20.683]]}}, {"contact_face": "(100)", "contact_strains_percent": [-2.9, -6.9], "area_angstrom2": 33.1, "formula": "Ga33N33Sb17V10", "electron_barrier_eV": 0.75, "hole_barrier_eV": 2.4, "interface_energy_J_per_m2": 1.01, "rough_electron_barriers_at_the_semiconductors_upper_and_lower_faces_from_the_field_in_its_middle_eV": [0.6, 0.91], "k_mesh": [6, 4, 1], "largest_force_eV_per_angstrom": 0.117, "relaxation_settled": true, "thickest_mixed_layer_angstrom": 0.0, "contact_atoms": 27, "contact_atoms_over_3.6_angstrom_from_the_semiconductors": 18, "structure_from_the_learned_potential": {"lattice_angstrom": [[0.0, 5.194, 0.0], [-6.377, 0.0, 0.0], [-0.781, -2.319, 40.225]], "species": ["Sb", "Sb", "Sb", "Sb", "Sb", "V", "V", "Ga", "N", "N", "Ga", "Ga", "N", "N", "Ga", "N", "Ga", "N", "Ga", "N", "N", "Ga", "Ga", "Ga", "N", "Ga", "N", "Ga", "N", "Ga", "N", "Ga", "N", "Ga", "N", "Ga", "N", "Ga", "N", "Ga", "N", "Ga", "N", "Ga", "N", "Ga", "N", "Ga", "N", "Ga", "N", "Ga", "N", "Ga", "N", "Ga", "Ga", "N", "N", "N", "Ga", "Ga", "N", "Ga", "N", "Ga", "N", "N", "Ga", "Ga", "N", "Ga", "N", "V", "Sb", "V", "Sb", "Sb", "Sb", "V", "V", "Sb", "Sb", "Sb", "Sb", "V", "V", "Sb", "Sb", "Sb", "Sb", "V", "V"], "cartesian_positions_angstrom": [[-4.87, 0.662, -15.798], [-0.874, 3.249, -15.731], [-3.564, 3.265, -14.748], [-1.482, 0.646, -12.718], [-4.984, 0.701, -12.624], [-2.062, 3.251, -11.988], [-4.259, 3.296, -11.986], [-1.601, 5.233, -10.111], [-1.626, 3.233, -10.127], [-4.755, 3.234, -10.112], [-4.774, 5.205, -10.049], [-6.377, 2.596, -9.256], [-0.006, 0.641, -9.185], [-3.181, 0.641, -9.158], [-3.189, 2.58, -9.169], [-0.003, 3.226, -7.399], [-0.004, 5.182, -7.335], [-3.188, 3.228, -7.352], [-3.184, 5.18, -7.317], [-4.787, 0.635, -6.437], [-1.59, 0.636, -6.431], [-4.792, 2.592, -6.439], [-1.585, 2.592, -6.436], [-4.784, -0.001, -4.586], [-4.785, 3.237, -4.611], [-1.593, -0.001, -4.583], [-1.592, 3.238, -4.609], [0.0, 2.599, -3.682], [0.0, 0.642, -3.682], [-3.188, 2.599, -3.682], [-3.188, 0.642, -3.682], [-3.188, 0.002, -1.841], [-3.188, 3.239, -1.841], [0.0, 0.002, -1.841], [0.0, 3.239, -1.841], [-4.783, 2.599, -0.92], [-4.783, 0.642, -0.92], [-1.594, 2.599, -0.92], [-1.594, 0.642, -0.92], [-1.594, 0.002, 0.92], [-1.594, 3.239, 0.92], [-4.783, 0.002, 0.92], [-4.783, 3.239, 0.92], [-3.188, 2.599, 1.841], [-3.188, 0.642, 1.841], [0.0, 2.599, 1.841], [0.0, 0.642, 1.841], [0.0, 0.002, 3.682], [0.0, 3.239, 3.682], [-3.188, 0.002, 3.682], [-3.188, 3.239, 3.682], [-1.595, 2.599, 4.589], [-1.597, 0.643, 4.611], [-4.781, 2.599, 4.585], [-4.781, 0.644, 4.603], [-4.774, 5.194, 6.425], [-1.603, 5.195, 6.437], [-4.776, 3.24, 6.435], [-1.598, 3.238, 6.444], [-6.369, 0.646, 7.346], [-6.37, 2.6, 7.324], [-3.191, 2.592, 7.345], [-3.198, 0.635, 7.388], [-0.001, 5.195, 9.151], [-6.372, 3.246, 9.174], [-3.189, 5.182, 9.224], [-3.187, 3.232, 9.206], [-1.594, 0.616, 10.085], [-1.586, 2.559, 10.084], [-4.789, 2.66, 10.103], [-4.801, 0.664, 10.18], [-1.093, 5.136, 11.867], [-1.429, 3.246, 11.884], [-4.964, 0.841, 12.069], [-4.712, 3.427, 12.713], [-0.684, 2.171, 13.048], [-2.928, 0.917, 14.033], [-1.623, 3.52, 15.242], [-5.714, 0.934, 15.261], [-3.627, 4.849, 16.485], [-3.641, 2.21, 16.553], [-5.873, 3.534, 17.362], [-1.391, 0.95, 17.432], [-4.648, 0.93, 18.753], [-2.652, 3.541, 18.756], [-0.462, 2.244, 19.804], [-0.46, 4.816, 19.787], [-2.631, 0.935, 20.873], [-4.668, 3.529, 20.868], [-1.423, 3.533, 22.276], [-5.932, 0.934, 22.196], [-3.669, 4.839, 23.08], [-3.67, 2.221, 23.083]]}, "structure_relaxed_in_r2scan": {"lattice_angstrom": [[0.0, 5.194, 0.0], [-6.377, 0.0, 0.0], [-0.537, -2.306, 40.321]], "species": ["Sb", "Sb", "Sb", "Sb", "Sb", "V", "V", "Ga", "N", "N", "Ga", "Ga", "N", "N", "Ga", "N", "Ga", "N", "Ga", "N", "N", "Ga", "Ga", "Ga", "N", "Ga", "N", "Ga", "N", "Ga", "N", "Ga", "N", "Ga", "N", "Ga", "N", "Ga", "N", "Ga", "N", "Ga", "N", "Ga", "N", "Ga", "N", "Ga", "N", "Ga", "N", "Ga", "N", "Ga", "N", "Ga", "Ga", "N", "N", "N", "Ga", "Ga", "N", "Ga", "N", "Ga", "N", "N", "Ga", "Ga", "N", "Ga", "N", "V", "Sb", "V", "Sb", "Sb", "Sb", "V", "V", "Sb", "Sb", "Sb", "Sb", "V", "V", "Sb", "Sb", "Sb", "Sb", "V", "V"], "cartesian_positions_angstrom": [[-5.154, 0.64, -15.897], [-1.17, 3.232, -15.865], [-3.801, 3.242, -14.82], [-1.473, 0.632, -12.728], [-4.924, 0.665, -12.64], [-2.104, 3.246, -12.014], [-4.156, 3.254, -12.033], [-1.593, 5.245, -10.114], [-1.632, 3.259, -10.121], [-4.722, 3.251, -10.119], [-4.749, 5.215, -10.062], [-6.36, 2.62, -9.287], [0.011, 0.658, -9.193], [-3.166, 0.661, -9.146], [-3.179, 2.606, -9.158], [0.005, 3.238, -7.402], [0.005, 5.194, -7.351], [-3.181, 3.243, -7.322], [-3.177, 5.192, -7.32], [-4.783, 0.644, -6.432], [-1.579, 0.645, -6.427], [-4.789, 2.6, -6.444], [-1.576, 2.6, -6.442], [-4.784, 0.001, -4.595], [-4.786, 3.239, -4.6], [-1.591, 0.0, -4.592], [-1.589, 3.239, -4.599], [0.0, 2.599, -3.682], [0.0, 0.642, -3.682], [-3.188, 2.599, -3.682], [-3.188, 0.642, -3.682], [-3.188, 0.002, -1.841], [-3.188, 3.239, -1.841], [0.0, 0.002, -1.841], [0.0, 3.239, -1.841], [-4.783, 2.599, -0.92], [-4.783, 0.642, -0.92], [-1.594, 2.599, -0.92], [-1.594, 0.642, -0.92], [-1.594, 0.002, 0.92], [-1.594, 3.239, 0.92], [-4.783, 0.002, 0.92], [-4.783, 3.239, 0.92], [-3.188, 2.599, 1.841], [-3.188, 0.642, 1.841], [0.0, 2.599, 1.841], [0.0, 0.642, 1.841], [0.0, 0.002, 3.682], [0.0, 3.239, 3.682], [-3.188, 0.002, 3.682], [-3.188, 3.239, 3.682], [-1.595, 2.599, 4.595], [-1.595, 0.642, 4.607], [-4.78, 2.598, 4.59], [-4.78, 0.644, 4.596], [-4.764, 5.196, 6.43], [-1.592, 5.196, 6.448], [-4.766, 3.242, 6.426], [-1.589, 3.24, 6.436], [-6.355, 0.65, 7.341], [-6.36, 2.602, 7.328], [-3.182, 2.594, 7.351], [-3.188, 0.638, 7.38], [0.033, 5.205, 9.169], [-6.355, 3.255, 9.157], [-3.174, 5.187, 9.238], [-3.171, 3.238, 9.194], [-1.565, 0.626, 10.07], [-1.565, 2.571, 10.077], [-4.777, 2.654, 10.107], [-4.767, 0.672, 10.18], [-1.116, 5.147, 11.894], [-1.473, 3.255, 11.873], [-4.978, 0.87, 12.116], [-4.789, 3.45, 12.683], [-0.787, 2.156, 13.052], [-3.018, 0.936, 14.078], [-1.782, 3.506, 15.268], [-5.759, 0.937, 15.264], [-3.718, 4.859, 16.557], [-3.72, 2.209, 16.626], [-5.997, 3.517, 17.333], [-1.462, 0.932, 17.427], [-4.721, 0.927, 18.788], [-2.745, 3.525, 18.796], [-0.537, 2.227, 19.817], [-0.542, 4.808, 19.785], [-2.712, 0.924, 20.864], [-4.736, 3.522, 20.873], [-1.471, 3.518, 22.353], [-5.978, 0.926, 22.215], [-3.744, 4.852, 23.075], [-3.742, 2.19, 23.09]]}}, {"contact_face": "(110)", "contact_strains_percent": [3.0, -6.9], "area_angstrom2": 49.7, "formula": "Ga50N50Sb24V14", "electron_barrier_eV": 0.65, "hole_barrier_eV": 2.5, "interface_energy_J_per_m2": 1.04, "k_mesh": [6, 4, 1], "largest_force_eV_per_angstrom": 0.091, "relaxation_settled": true, "thickest_mixed_layer_angstrom": 0.2, "contact_atoms": 38, "contact_atoms_over_3.6_angstrom_from_the_semiconductors": 26, "structure_from_the_learned_potential": {"lattice_angstrom": [[0.0, 5.194, 0.0], [-9.565, 0.0, 0.0], [2.634, 0.193, 39.34]], "species": ["Sb", "Sb", "Sb", "Sb", "Sb", "Sb", "V", "V", "Ga", "N", "Ga", "N", "V", "N", "N", "Ga", "N", "N", "Ga", "Ga", "Ga", "N", "Ga", "N", "N", "Ga", "N", "N", "N", "Ga", "Ga", "Ga", "Ga", "N", "Ga", "N", "Ga", "N", "Ga", "N", "Ga", "N", "Ga", "N", "Ga", "N", "Ga", "N", "Ga", "N", "Ga", "N", "Ga", "N", "Ga", "N", "Ga", "N", "Ga", "N", "Ga", "N", "Ga", "N", "Ga", "N", "Ga", "N", "Ga", "N", "Ga", "N", "Ga", "N", "Ga", "N", "Ga", "N", "Ga", "N", "Ga", "Ga", "Ga", "N", "N", "N", "N", "N", "N", "Ga", "Ga", "Ga", "Ga", "Ga", "Ga", "N", "N", "N", "Ga", "N", "N", "N", "Ga", "Ga", "Ga", "Ga", "Ga", "N", "N", "Sb", "V", "V", "V", "Sb", "Sb", "Sb", "Sb", "Sb", "Sb", "Sb", "V", "V", "V", "V", "Sb", "Sb", "Sb", "Sb", "Sb", "Sb", "Sb", "Sb", "V", "V", "V", "V", "Sb", "Sb"], "cartesian_positions_angstrom": [[-1.035, 2.712, -14.466], [-5.815, 0.176, -14.294], [-7.35, 2.826, -14.33], [-2.793, 5.168, -14.242], [-9.435, 0.491, -12.326], [-4.178, 2.262, -12.018], [-8.834, 3.07, -12.016], [-1.521, 3.594, -11.927], [-4.716, 0.097, -10.314], [-8.047, 3.184, -10.189], [-7.976, 5.154, -10.146], [-4.762, 3.31, -10.147], [-1.572, 0.047, -9.997], [-1.611, 3.39, -9.956], [-6.363, 0.626, -9.324], [-6.392, 2.593, -9.319], [-3.132, 0.681, -9.181], [-0.006, 0.626, -9.128], [-3.219, 2.662, -9.14], [-9.567, 2.601, -9.138], [-6.366, 5.178, -7.42], [-6.385, 3.216, -7.449], [-3.186, 5.194, -7.307], [-9.561, 3.22, -7.328], [-3.199, 3.245, -7.318], [-9.563, 5.171, -7.269], [-4.799, 0.638, -6.468], [-7.942, 0.626, -6.457], [-1.596, 0.64, -6.41], [-4.814, 2.596, -6.443], [-7.944, 2.584, -6.44], [-1.599, 2.59, -6.403], [-4.788, 0.001, -4.595], [-4.79, 3.237, -4.618], [-1.596, -0.002, -4.562], [-1.594, 3.242, -4.594], [-7.962, -0.003, -4.588], [-7.967, 3.234, -4.618], [-6.377, 2.599, -3.682], [-6.377, 0.642, -3.682], [-3.188, 2.599, -3.682], [-3.188, 0.642, -3.682], [0.0, 2.599, -3.682], [0.0, 0.642, -3.682], [-3.188, 0.002, -1.841], [-3.188, 3.239, -1.841], [0.0, 0.002, -1.841], [0.0, 3.239, -1.841], [-6.377, 0.002, -1.841], [-6.377, 3.239, -1.841], [-4.783, 2.599, -0.92], [-4.783, 0.642, -0.92], [-1.594, 2.599, -0.92], [-1.594, 0.642, -0.92], [-7.971, 2.599, -0.92], [-7.971, 0.642, -0.92], [-1.594, 0.002, 0.92], [-1.594, 3.239, 0.92], [-7.971, 0.002, 0.92], [-7.971, 3.239, 0.92], [-4.783, 0.002, 0.92], [-4.783, 3.239, 0.92], [-3.188, 2.599, 1.841], [-3.188, 0.642, 1.841], [0.0, 2.599, 1.841], [0.0, 0.642, 1.841], [-6.377, 2.599, 1.841], [-6.377, 0.642, 1.841], [0.0, 0.002, 3.682], [0.0, 3.239, 3.682], [-6.377, 0.002, 3.682], [-6.377, 3.239, 3.682], [-3.188, 0.002, 3.682], [-3.188, 3.239, 3.682], [-1.595, 2.6, 4.591], [-1.595, 0.645, 4.596], [-7.97, 2.601, 4.593], [-7.97, 0.645, 4.602], [-4.781, 2.598, 4.591], [-4.784, 0.642, 4.602], [-1.592, 5.196, 6.418], [-4.788, 5.192, 6.429], [-7.968, 5.202, 6.432], [-4.778, 3.236, 6.443], [-1.599, 3.241, 6.445], [-7.968, 3.244, 6.448], [-0.004, 0.651, 7.341], [-3.188, 0.633, 7.342], [-6.375, 0.641, 7.367], [-6.37, 2.596, 7.341], [-0.004, 2.604, 7.34], [-3.188, 2.587, 7.351], [-3.174, 5.164, 9.148], [-0.006, 5.222, 9.17], [-6.38, 5.197, 9.206], [-6.34, 3.247, 9.204], [-0.013, 3.275, 9.202], [-3.199, 3.208, 9.225], [-7.954, 2.688, 10.033], [-7.982, 0.722, 10.046], [-1.601, 0.638, 10.07], [-4.769, 0.564, 10.103], [-4.784, 2.514, 10.133], [-1.592, 2.602, 10.13], [-4.416, 4.984, 11.876], [-8.35, 0.874, 11.954], [-1.613, 0.304, 12.007], [-4.838, 3.092, 12.009], [-7.928, 2.82, 12.038], [-1.611, 2.936, 12.873], [-8.717, 4.023, 13.222], [-4.066, 1.819, 13.257], [-6.338, 2.919, 13.261], [-6.356, 0.324, 13.953], [-3.076, 0.427, 15.542], [-0.126, 0.248, 15.543], [-8.069, 2.874, 15.565], [-4.694, 2.99, 15.572], [-6.388, 0.337, 16.99], [-1.598, 2.933, 16.935], [-8.782, 1.601, 17.92], [-3.994, 4.268, 17.91], [-8.737, 4.223, 17.944], [-4.034, 1.638, 17.951], [-1.6, 0.332, 18.766], [-6.386, 2.938, 18.784], [-7.876, 0.351, 20.272], [-3.091, 2.931, 20.263], [-0.112, 2.925, 20.273], [-4.893, 0.33, 20.27], [-6.391, 2.937, 21.782], [-1.613, 0.338, 21.803], [-8.771, 4.255, 22.576], [-4.032, 1.632, 22.609], [-8.804, 1.599, 22.64], [-4.0, 4.23, 22.584], [-1.602, 2.948, 23.612], [-6.369, 0.341, 23.603]]}, "structure_relaxed_in_r2scan": {"lattice_angstrom": [[0.0, 5.194, 0.0], [-9.565, 0.0, 0.0], [3.079, -0.094, 39.624]], "species": ["Sb", "Sb", "Sb", "Sb", "Sb", "Sb", "V", "V", "Ga", "N", "Ga", "N", "V", "N", "N", "Ga", "N", "N", "Ga", "Ga", "Ga", "N", "Ga", "N", "N", "Ga", "N", "N", "N", "Ga", "Ga", "Ga", "Ga", "N", "Ga", "N", "Ga", "N", "Ga", "N", "Ga", "N", "Ga", "N", "Ga", "N", "Ga", "N", "Ga", "N", "Ga", "N", "Ga", "N", "Ga", "N", "Ga", "N", "Ga", "N", "Ga", "N", "Ga", "N", "Ga", "N", "Ga", "N", "Ga", "N", "Ga", "N", "Ga", "N", "Ga", "N", "Ga", "N", "Ga", "N", "Ga", "Ga", "Ga", "N", "N", "N", "N", "N", "N", "Ga", "Ga", "Ga", "Ga", "Ga", "Ga", "N", "N", "N", "Ga", "N", "N", "N", "Ga", "Ga", "Ga", "Ga", "Ga", "N", "N", "Sb", "V", "V", "V", "Sb", "Sb", "Sb", "Sb", "Sb", "Sb", "Sb", "V", "V", "V", "V", "Sb", "Sb", "Sb", "Sb", "Sb", "Sb", "Sb", "Sb", "V", "V", "V", "V", "Sb", "Sb"], "cartesian_positions_angstrom": [[-1.406, 3.043, -14.735], [-6.199, 0.44, -14.725], [-7.919, 3.055, -14.734], [-3.17, 5.602, -14.756], [-9.561, 0.554, -12.393], [-4.281, 2.09, -12.01], [-8.687, 3.121, -11.967], [-1.236, 3.324, -11.883], [-4.737, 0.051, -10.297], [-8.01, 3.255, -10.126], [-8.007, 5.23, -10.179], [-4.74, 3.267, -10.148], [-1.575, 0.121, -10.102], [-1.598, 3.434, -9.952], [-6.377, 0.64, -9.29], [-6.37, 2.607, -9.303], [-3.147, 0.684, -9.172], [-0.038, 0.663, -9.133], [-3.192, 2.662, -9.153], [-9.566, 2.643, -9.163], [-6.372, 5.194, -7.422], [-6.375, 3.234, -7.422], [-3.178, 5.201, -7.335], [-9.561, 3.24, -7.311], [-3.191, 3.252, -7.311], [-9.574, 5.187, -7.3], [-4.794, 0.645, -6.46], [-7.952, 0.64, -6.451], [-1.596, 0.649, -6.404], [-4.803, 2.603, -6.45], [-7.947, 2.598, -6.45], [-1.594, 2.6, -6.411], [-4.787, 0.002, -4.609], [-4.788, 3.237, -4.606], [-1.596, -0.001, -4.578], [-1.594, 3.242, -4.581], [-7.964, -0.0, -4.604], [-7.965, 3.236, -4.605], [-6.377, 2.599, -3.682], [-6.377, 0.642, -3.682], [-3.188, 2.599, -3.682], [-3.188, 0.642, -3.682], [0.0, 2.599, -3.682], [0.0, 0.642, -3.682], [-3.188, 0.002, -1.841], [-3.188, 3.239, -1.841], [0.0, 0.002, -1.841], [0.0, 3.239, -1.841], [-6.377, 0.002, -1.841], [-6.377, 3.239, -1.841], [-4.783, 2.599, -0.92], [-4.783, 0.642, -0.92], [-1.594, 2.599, -0.92], [-1.594, 0.642, -0.92], [-7.971, 2.599, -0.92], [-7.971, 0.642, -0.92], [-1.594, 0.002, 0.92], [-1.594, 3.239, 0.92], [-7.971, 0.002, 0.92], [-7.971, 3.239, 0.92], [-4.783, 0.002, 0.92], [-4.783, 3.239, 0.92], [-3.188, 2.599, 1.841], [-3.188, 0.642, 1.841], [0.0, 2.599, 1.841], [0.0, 0.642, 1.841], [-6.377, 2.599, 1.841], [-6.377, 0.642, 1.841], [0.0, 0.002, 3.682], [0.0, 3.239, 3.682], [-6.377, 0.002, 3.682], [-6.377, 3.239, 3.682], [-3.188, 0.002, 3.682], [-3.188, 3.239, 3.682], [-1.595, 2.598, 4.596], [-1.594, 0.644, 4.588], [-7.97, 2.599, 4.6], [-7.969, 0.644, 4.596], [-4.783, 2.597, 4.597], [-4.785, 0.642, 4.595], [-1.594, 5.196, 6.421], [-4.792, 5.194, 6.432], [-7.965, 5.201, 6.436], [-4.783, 3.238, 6.437], [-1.6, 3.241, 6.438], [-7.964, 3.243, 6.443], [-0.002, 0.652, 7.325], [-3.192, 0.639, 7.324], [-6.376, 0.641, 7.366], [-6.37, 2.594, 7.357], [-0.002, 2.602, 7.344], [-3.193, 2.591, 7.354], [-3.184, 5.179, 9.147], [-0.005, 5.219, 9.168], [-6.377, 5.199, 9.225], [-6.342, 3.248, 9.207], [-0.004, 3.271, 9.187], [-3.208, 3.224, 9.205], [-7.956, 2.661, 10.037], [-7.988, 0.706, 10.047], [-1.602, 0.652, 10.028], [-4.767, 0.589, 10.1], [-4.78, 2.536, 10.15], [-1.597, 2.609, 10.111], [-4.382, 5.022, 11.898], [-8.392, 0.845, 11.973], [-1.621, 0.321, 12.003], [-4.843, 3.132, 12.023], [-7.919, 2.81, 12.022], [-1.619, 2.943, 12.814], [-8.762, 3.986, 13.233], [-4.03, 1.864, 13.255], [-6.377, 2.929, 13.232], [-6.348, 0.342, 13.954], [-3.089, 0.466, 15.527], [-0.095, 0.241, 15.532], [-8.005, 2.885, 15.55], [-4.756, 2.998, 15.555], [-6.381, 0.345, 16.935], [-1.599, 2.943, 16.849], [-8.772, 1.619, 17.896], [-3.993, 4.268, 17.886], [-8.715, 4.232, 17.921], [-4.054, 1.656, 17.923], [-1.597, 0.348, 18.727], [-6.384, 2.946, 18.772], [-7.847, 0.35, 20.223], [-3.058, 2.944, 20.229], [-0.144, 2.94, 20.222], [-4.922, 0.346, 20.221], [-6.381, 2.946, 21.726], [-1.604, 0.342, 21.736], [-8.766, 4.24, 22.504], [-3.997, 1.644, 22.511], [-8.777, 1.647, 22.514], [-3.996, 4.254, 22.499], [-1.593, 2.939, 23.677], [-6.38, 0.349, 23.646]]}}], "notes_on_the_results": {"notes": ["the search could add or remove atoms at the chemical potentials given, as if from a reservoir, and the interface energy includes what that gained; had the two crystals been their only source, with pure elements left over, the same cells would give 1.24 J/m², or less if those elements reacted in turn"]}, "run_times": ["structure search with the learned potential PET-MAD, 4 runs (93 to 138 atoms): 272 to 386 s each on 16 vCPUs (Intel Xeon).", "r²SCAN relaxation in our DFT code, 4 runs (93 to 138 atoms): 179 to 529 s each on 16 vCPUs (AMD EPYC).", "r²SCAN single point in our DFT code (138 atoms): 1,361 s on 16 vCPUs (AMD EPYC).", "r²SCAN single point in our DFT code, 3 runs (93 to 138 atoms): 104 to 270 s each on 16 vCPUs (AMD EPYC, Intel Xeon)."]}